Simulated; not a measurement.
{"title": "A matched pair for the selective deposition of HfO₂: HfCl₄, with SiMe₃(NMe₂) as the inhibitor, on Cl-terminated Si and on SiO₂", "precursor": "HfCl₄ [hafnium tetrachloride]", "inhibitor": "SiMe₃(NMe₂) [(dimethylamino)trimethylsilane]", "co-reactant": "H₂O [water]", "series": ["Selective deposition: HfCl₄ [hafnium tetrachloride], after SiMe₃(NMe₂) [(dimethylamino)trimethylsilane], on two surfaces. The first is each member in turn, and the second is amorphous SiO₂ with 4.1 OH per nm²"], "method": "Plane-wave PAW DFT, on periodic slabs. Learned potentials quenched any glass and proposed the poses and paths, and r²SCAN+rVV10 refined the lowest, so it gives the structures, bond lengths and charges. The other functionals' energies are single points on those structures, with hybrids only where the slab has a gap. A lower pose or path may exist, and only a few sorts of first reaction were searched. On a layer those were up to three sorts at what is left of the surface, and one attack on the inhibitor.", "known_errors": "Such calculations failed our test of whether they predict a measured selectivity. A kinetic rule, which we fixed beforehand, turned their energies into a call of growth on one surface, on the other, or with no selectivity. It was right for 22 of 50 published cases (44%), where always saying “no selectivity” is right for 25. Of the 25 selective cases it got 6 and had 3 backwards, and it called 9 of the other 25 selective. Where all the functionals agreed it was right for 19 of 38. On 24 further cases it got 11, as does that same guess. This tests the slabs, the energies and that rule together, and says nothing of any one energy's accuracy. The simpler comparisons of rates that are given here weren't tested themselves, and neither they nor the methods' agreement should be read as a forecast of whether or where a film grows. Each surface is one small, ideal patch, which is taken to stay as it is. A rate is that of the most reactive site that was found, however scarce, so a face with few such sites can seem as reactive as one with many. Steps, grain boundaries, dirt, later reactions, the precursor's decomposition in the gas and the growth of nuclei are left out, so a ratio of first steps' rates isn't a film's selectivity. This method's transition states missed our check against measurements: r²SCAN+rVV10 put 18 of 19, mostly of small molecules on silicon and metals, lower against the gas than experiments do, and was off by 0.38 eV on average (76% of their mean size, or 3.7 decades in a rate at 250 °C), and rev-vdW-DF2 by 0.30 eV (59%). A second check judged r²SCAN+rVV10's mean errors by pass marks that we fixed beforehand. Its measurements are mostly of small molecules, and its desorptions mostly of weakly bound ones, near 200 K. The 55 free-energy barriers to desorption from metals were 22% off, mostly too high, which passes, but is no better than guessing one value for all (rev-vdW-DF2 was 30% off, mostly too low, and misses). Without Au and Ag r²SCAN+rVV10's error is 32%, which would miss. The 31 on bare oxides and graphite were 18% off, which passes (rev-vdW-DF2 was 29% off, and misses). The 20 prefactors of desorption were 1.5 decades off, mostly too high, which only just passes, but is no better than guessing one value for all. The 16 free-energy barriers to a first reaction on metals were 26% off, mostly too low, which misses (rev-vdW-DF2 was 26% off, mostly too low, and misses). The 14 free-energy barriers to a layer's decomposition on metals were 51% off, mostly too high, which misses, and is no better than guessing one value for all (rev-vdW-DF2 was 50% off, and misses). The worst was four times too high, in a perfect layer that left its fragments no free site, and 3 more layers gave no value. The 10 chances that a precursor reacts at a collision were 4.2 decades off, too high in 8, which misses, and is no better than guessing one value for all (rev-vdW-DF2 was 4.0 decades off, too high in 8, and misses). About half of those references are our estimates from the dose that saturates a face, whereas the calculation is for its best site. The 12 chances that H₂ or CH₄ reacts at a collision with a metal were 1.6 decades off, too high in 12, which passes (rev-vdW-DF2 was 1.0 decades off, too high in 10, and passes). The 43 full layers' densities were 27% off, which misses. On metals the outcome was right for 42 of 43 molecules that react on heating, and 18 of 27 that leave whole, which misses. Another 5 of its slowest cases hadn't ended. No rate was checked for a precursor of Mo, Ru or Hf, on a native oxide, or for any precursor on a layer. The SiO₂ slab isn't in its lowest form. The values here count from the slab as it was prepared, unless they say otherwise.", "definitions": "Energies are electronic ones, in eV, with no zero-point term. A binding energy, a top and a reaction energy count from the surface and the molecule apart, and are negative where they lie lower. A reaction's top is its highest saddle, or what stands in for one, and its products may lie higher still. Its barrier is that top above the whole molecule's bound state, as it's given. No barrier was searched between that state and the gas or a path's start, so the desorption barrier is taken as the binding's size. A reaction's values are those of the site where its path was followed, and its product may lie lower at another. A table of the fastest reaction's rates takes each method's own fastest at each temperature. But on a layer each reaction's way in from the gas was followed too, and gives the top where it's the harder step. A layer's loss counts from the intact layer, with any co-reactant apart. It's that of one of the better-held molecules, so a weaker one may go sooner, and the last ones later. A method that has no value for it is given r²SCAN+rVV10's in the fates. Those and the uptakes are a freshly dosed layer's, before any co-reactant. A star marks what is bound to the surface, and ·H a molecule or ligand that has taken up a hydrogen.", "rates": {"about": "Rates are by transition-state theory, from each named method's energies on r²SCAN+rVV10's structures, with a value for each temperature. The spread is the range of the methods' logarithms. rev-vdW-DF2 and optB88-vdW are close kin, so their agreement shows little. Gases are ideal, with their translation, rigid rotation, symmetry number and spin. Calculated vibrations are r²SCAN+rVV10's harmonic ones, of the whole molecule and of the surface's light atoms that it engages. A small imaginary one counts as real, and any under 50 cm⁻¹ is raised to that. Vibrations from the clean face are r²SCAN+rVV10's harmonic ones for the same sort of state without the inhibitor, so they leave out any entropy that crowding takes. Estimated vibrations come from a rule of ours, which turns a gas's rigid motions into soft vibrations and is fitted to calculated ones, so their prefactors are only typical ones. On 919 calculated states, most of them outside that fit, it misses the free energy's thermal part by 12% on average (about 13-fold in a rate at 280 °C), and by far more with bulky ligands, so it's shifted to match a like calculated state where there is one. Every site is taken to cover 0.2 nm², to match the calculated one, to ignore its neighbours and to trap each molecule that strikes it while it's empty. Desorption follows from that by detailed balance. “At once” marks a constant over kT/h, about 10¹³ s⁻¹, where this theory fails and no spread is given. A reaction's rate is how fast an unreacted site is converted for good, if that were its only reaction. A product can fall back until its by-product leaves, or until a further step uses it up, which is assumed to take a second. Only the time that a site spends unreacted is counted, so a rate can exceed that step's. A layer's group that leaves as a molecule counts as lost only once it's in the gas. The rate includes the wait for a molecule, so it can't exceed the collisions, and methods that all reach that limit may still differ on the barrier. Tunnelling, other conformers and a weakly bound molecule's free gliding are left out, so the spread isn't the whole error. These are single steps on an ideal face, and not rates of growth.", "celsius": [150, 250, 350], "pressures_Pa": {"precursor": 10, "inhibitor": 100, "co-reactant": 100}}, "surfaces": {"Cl-terminated Si": {"is": "Si(100)-(2×1), with one Cl on each dimer atom", "slab's_band_edges_from_the_vacuum_eV": {"r²SCAN+rVV10": {"highest_filled": -6.22, "lowest_empty": -4.71}, "HSE06-D3(BJ)": {"highest_filled": -6.55, "lowest_empty": -4.6}}}, "SiO₂": {"is": "amorphous SiO₂ with 4.1 OH per nm²", "note": "This is one patch of 1.5 nm² of one glass, whose sites differ from each other and from other patches'. It has strained small rings, and hollows about 5 Å deep.", "slab's_band_edges_from_the_vacuum_eV": {"r²SCAN+rVV10": {"highest_filled": -8.15, "lowest_empty": -1.93}, "HSE06-D3(BJ)": {"highest_filled": -9.09, "lowest_empty": -1.75}}}}, "precursor_on_the_clean_surfaces": {"Cl-terminated Si": {"cell": "1.18 nm², 80 atoms before the gas, 2×2 k-points and 510 eV", "whole_molecule": {"held_by": "no bond or hydrogen bond, going by distances", "shortest_distances_Å": {"its Hf to the face's Cl": 3.69}, "binding_energy_eV": {"r²SCAN+rVV10": -0.33, "rev-vdW-DF2": -0.29, "optB88-vdW": -0.44, "HSE06-D3(BJ)": -0.44, "ωB97M-V": -0.38, "spread": "0.15 eV (45%)"}, "vibrations": "calculated", "desorption": {"log10_rate_constant_per_second": {"r²SCAN+rVV10": ["at once", "at once", "at once"], "rev-vdW-DF2": ["at once", "at once", "at once"], "optB88-vdW": [12.2, 12.9, "at once"], "HSE06-D3(BJ)": [12.2, 13.0, "at once"], "ωB97M-V": [12.9, "at once", "at once"]}}}, "fastest_reaction_by_r²SCAN+rVV10_at_250_C": {"equation": "HfCl₄ → HfCl₄, which only trades Cl with the face, and is left with no bond to it", "doubts": ["Some of these results are doubtful; see the notes after them."], "sort": "a reaction in which the face's Si–Cl bond parts", "lengths_at_its_top_Å": {"Si–Cl, parting": 2.44, "Cl–Si, forming": 2.4}, "barrier_eV": {"r²SCAN+rVV10": 0.84, "rev-vdW-DF2": 0.81, "optB88-vdW": 0.81, "HSE06-D3(BJ)": 0.81, "ωB97M-V": 0.82, "spread": "0.03 eV (4%)"}, "top_eV": {"r²SCAN+rVV10": 0.51, "rev-vdW-DF2": 0.52, "optB88-vdW": 0.37, "HSE06-D3(BJ)": 0.37, "ωB97M-V": 0.43, "spread": "0.15 eV (29%)"}, "reaction_energy_eV": {"r²SCAN+rVV10": -0.33, "rev-vdW-DF2": -0.28, "optB88-vdW": -0.43, "HSE06-D3(BJ)": -0.42, "ωB97M-V": -0.37, "spread": "0.15 eV (45%)"}, "vibrations": "calculated", "log10_prefactor_per_second_at_250_C": 11.3, "notes_on_the_results": {"doubts": ["By r²SCAN+rVV10 at 250 °C its product mostly falls back, so its rate rests on the assumed further step, and would be higher if that is quicker.", "Its product is a neutral HfCl₄ with no bond to the face, which could desorb. That wasn't calculated, so its rate isn't that of anything's staying, and leaves out any escape before that product falls back."]}}, "other_reactions": [{"equation": "HfCl₄ → HfCl₃* + Cl*, opening one of the face's Si–Si bonds", "doubts": ["Some of these results are doubtful; see the notes after them."], "r²SCAN+rVV10": {"top_eV": 2.0, "reaction_energy_eV": 1.88}, "notes_on_the_results": {"doubts": ["At 250 °C its product mostly falls back.", "Another proposed path, which might be lower, came to nothing in DFT.", "A stretch of its way has no located saddle, and a higher one may lie there.", "One of its bonds parts where no saddle was located, so its saddle is that of another stage."]}}]}, "SiO₂": {"cell": "1.45 nm², 101 atoms before the gas, 1×1 k-points and 540 eV", "whole_molecule": {"held_by": "2 bonds between its Hf and the face's O and 2 hydrogen bonds between its Cl and the face's H", "shortest_distances_Å": {"its Hf to the face's O": 2.32, "its Cl to the face's H": 2.36}, "its_most_stretched_bond": "Hf–Cl, by 6%", "bader_charge_of_the_bound_molecule_e": -0.04, "binding_energy_eV": {"r²SCAN+rVV10": -1.32, "rev-vdW-DF2": -1.03, "optB88-vdW": -1.28, "HSE06-D3(BJ)": -1.36, "ωB97M-V": -1.44, "spread": "0.41 eV (31%)"}, "vibrations": "calculated", "desorption": {"log10_prefactor_per_second_at_250_C": 17.4, "log10_rate_constant_per_second": {"r²SCAN+rVV10": [3.0, 5.7, 7.6], "rev-vdW-DF2": [6.4, 8.5, 9.9], "optB88-vdW": [3.5, 6.2, 8.0], "HSE06-D3(BJ)": [2.5, 5.4, 7.3], "ωB97M-V": [1.6, 4.6, 6.7], "spread": [4.8, 3.9, 3.2]}}}, "fastest_reaction_by_r²SCAN+rVV10_at_250_C": {"equation": "O–H* + HfCl₄ → O–HfCl₃* + HCl", "sort": "exchange of its Cl with the face's O–H", "lengths_at_its_top_Å": {"O–H, parting": 1.39, "H–Cl, forming": 1.43, "Hf–O, forming": 2.1}, "barrier_eV": {"r²SCAN+rVV10": 0.59, "rev-vdW-DF2": 0.57, "optB88-vdW": 0.59, "HSE06-D3(BJ)": 0.63, "ωB97M-V": 0.72, "spread": "0.15 eV (25%)"}, "top_eV": {"r²SCAN+rVV10": -0.73, "rev-vdW-DF2": -0.47, "optB88-vdW": -0.69, "HSE06-D3(BJ)": -0.73, "ωB97M-V": -0.72, "spread": "0.26 eV (36%)"}, "reaction_energy_with_the_by_product_in_the_gas_eV": {"r²SCAN+rVV10": -0.56, "rev-vdW-DF2": -0.43, "optB88-vdW": -0.59, "HSE06-D3(BJ)": -0.66, "ωB97M-V": -0.67, "spread": "0.24 eV (43%)"}, "desorption_barrier_of_the_by_product_eV": {"r²SCAN+rVV10": 0.5, "rev-vdW-DF2": 0.4, "optB88-vdW": 0.49, "HSE06-D3(BJ)": 0.43, "ωB97M-V": 0.49, "spread": "0.10 eV (20%)"}, "vibrations": "calculated", "log10_prefactor_per_second_at_250_C": 12.5}}}, "inhibitor_on_the_clean_surfaces": {"Cl-terminated Si": {"cell": "1.18 nm², 80 atoms before the gas, 2×2 k-points and 510 eV", "whole_molecule": {"held_by": "no bond or hydrogen bond, going by distances", "shortest_distances_Å": {"its N to the face's Cl": 3.03}, "binding_energy_eV": {"r²SCAN+rVV10": -0.47, "rev-vdW-DF2": -0.44, "optB88-vdW": -0.63, "HSE06-D3(BJ)": -0.49, "spread": "0.19 eV (40%)"}, "vibrations": "calculated", "desorption": {"log10_rate_constant_per_second": {"r²SCAN+rVV10": [12.6, "at once", "at once"], "rev-vdW-DF2": [12.9, "at once", "at once"], "optB88-vdW": [10.7, 11.9, 12.7], "HSE06-D3(BJ)": [12.3, "at once", "at once"], "spread": [2.2, null, null]}}}, "fastest_reaction_by_r²SCAN+rVV10_at_250_C": {"equation": "Cl* + SiMe₃(NMe₂) → NMe₂* + SiMe₃Cl", "doubts": ["Some of these results are doubtful; see the notes after them."], "sort": "a swap of its NMe₂ for the face's Cl", "lengths_at_its_top_Å": {"Cl–Si, parting": 2.92, "Si–N, parting": 2.32, "Si–Cl, forming": 2.33, "N–Si, forming": 1.85}, "barrier_eV": {"r²SCAN+rVV10": 1.86, "rev-vdW-DF2": 1.84, "optB88-vdW": 1.87, "HSE06-D3(BJ)": 1.85, "spread": "0.03 eV (2%)"}, "top_eV": {"r²SCAN+rVV10": 1.4, "rev-vdW-DF2": 1.4, "optB88-vdW": 1.24, "HSE06-D3(BJ)": 1.36, "ωB97M-V": 1.07, "spread": "0.33 eV (24%)"}, "reaction_energy_with_the_by_product_in_the_gas_eV": {"r²SCAN+rVV10": -0.3, "rev-vdW-DF2": -0.27, "optB88-vdW": -0.3, "HSE06-D3(BJ)": -0.28, "ωB97M-V": -0.33, "spread": "0.06 eV (20%)"}, "desorption_barrier_of_the_by_product_eV": {"r²SCAN+rVV10": 0.28, "rev-vdW-DF2": 0.25, "optB88-vdW": 0.38, "HSE06-D3(BJ)": 0.32, "ωB97M-V": 0.32, "spread": "0.13 eV (46%)"}, "vibrations": "calculated", "log10_prefactor_per_second_at_250_C": 8.8, "notes_on_the_results": {"doubts": ["A stretch of its way has no located saddle, and a higher one may lie there."]}}, "log10_rate_of_the_fastest_reaction_per_site_per_second": {"r²SCAN+rVV10": [-21.1, -17.7, -15.3], "rev-vdW-DF2": [-21.1, -17.7, -15.3], "optB88-vdW": [-19.3, -14.1], "HSE06-D3(BJ)": [-20.7, -17.3, -15.0]}}, "SiO₂": {"cell": "1.45 nm², 101 atoms before the gas, 1×1 k-points and 540 eV", "whole_molecule": {"held_by": "1 hydrogen bond between its N and the face's H", "shortest_distances_Å": {"its N to the face's H": 1.61}, "its_most_stretched_bond": "Si–N, by 3%", "bader_charge_of_the_bound_molecule_e": 0.12, "binding_energy_eV": {"r²SCAN+rVV10": -1.08, "rev-vdW-DF2": -1.06, "optB88-vdW": -1.3, "HSE06-D3(BJ)": -1.18, "ωB97M-V": -1.06, "spread": "0.24 eV (22%)"}, "vibrations": "calculated", "desorption": {"log10_prefactor_per_second_at_250_C": 18.4, "log10_rate_constant_per_second": {"r²SCAN+rVV10": [6.5, 8.8, 10.3], "rev-vdW-DF2": [9.0, 10.5], "optB88-vdW": [4.0, 6.7, 8.6], "HSE06-D3(BJ)": [5.4, 9.6], "ωB97M-V": [6.9, 9.1, 10.6]}}}, "fastest_reaction_by_r²SCAN+rVV10_at_250_C": {"equation": "O–H* + SiMe₃(NMe₂) → O–SiMe₃* + HNMe₂", "doubts": ["Some of these results are doubtful; see the notes after them."], "sort": "exchange of its NMe₂ with the face's O–H", "lengths_at_its_top_Å": {"O–H, parting": 2.16, "H–N, forming": 1.02, "Si–O, forming": 1.93}, "barrier_eV": {"r²SCAN+rVV10": 0.45, "rev-vdW-DF2": 0.48, "optB88-vdW": 0.43, "HSE06-D3(BJ)": 0.54, "ωB97M-V": 0.38, "spread": "0.16 eV (36%)"}, "top_eV": {"r²SCAN+rVV10": -0.64, "rev-vdW-DF2": -0.59, "optB88-vdW": -0.87, "HSE06-D3(BJ)": -0.64, "ωB97M-V": -0.68, "spread": "0.28 eV (44%)"}, "reaction_energy_with_the_by_product_in_the_gas_eV": {"r²SCAN+rVV10": -0.99, "rev-vdW-DF2": -0.92, "optB88-vdW": -1.02, "HSE06-D3(BJ)": -1.01, "ωB97M-V": -1.0, "spread": "0.10 eV (10%)"}, "desorption_barrier_of_the_by_product_eV": {"r²SCAN+rVV10": 0.51, "rev-vdW-DF2": 0.47, "optB88-vdW": 0.66, "HSE06-D3(BJ)": 0.54, "ωB97M-V": 0.54, "spread": "0.19 eV (37%)"}, "vibrations": "calculated", "log10_prefactor_per_second_at_250_C": 12.1, "notes_on_the_results": {"doubts": ["An approximate top stands in for its transition state, so its rate is rough.", "Its top is a saddle that a separate search of ours found, and wasn't converged again here."]}}, "log10_rate_of_the_fastest_reaction_per_site_per_second": {"r²SCAN+rVV10": [4.4, 3.3, 2.6], "rev-vdW-DF2": [3.8, 2.8, 2.2], "optB88-vdW": [5.2, 5.1, 4.4], "HSE06-D3(BJ)": [4.1, 3.3, 2.6], "ωB97M-V": [4.8, 3.7, 2.9], "spread": [1.4, 2.3, 2.2]}}}, "inhibitor_layers": {"Cl-terminated Si": {"no_layer": "No layer was built, since by r²SCAN+rVV10 the whole molecule leaves within a second even at 100 °C, and no reaction that was found would leave a lasting product within an hour at 1 kPa and up to 400 °C."}, "SiO₂": {"form": "a layer of SiC₃H₉ from SiMe₃(NMe₂), held by Si–O bonds, in place of some of the face's H (SiMe₃(NMe₂) + H* → SiC₃H₉* + C₂H₇N)", "molecules_in_the_cell": 4, "molecules_per_nm2": 2.8, "height_Å": 3.1, "bonds_to_the_face": {"Si–O": {"for_each_molecule": 1.0, "mean_Å": 1.67}}, "share_of_the_face_hidden_from_above": 0.79, "widest_opening_from_above_Å": 3.2, "widest_opening_with_one_missing_Å": 5.1, "face's_protons_left_in_the_cell": {"O–H": 2}, "energy_of_adding_the_first_eV": {"r²SCAN+rVV10": -1.06, "rev-vdW-DF2": -0.97, "optB88-vdW": -1.11, "HSE06-D3(BJ)": -1.12, "ωB97M-V": -1.06, "spread": "0.15 eV (14%)"}, "loss_by_heat": {"equation": "C₃H₉OSi* + H* → C₃H₁₀OSi", "doubts": ["Some of these results are doubtful; see the notes after them."], "top_eV": {"r²SCAN+rVV10": 1.49, "rev-vdW-DF2": 1.39, "optB88-vdW": 1.46, "HSE06-D3(BJ)": 1.59, "ωB97M-V": 1.52, "spread": "0.20 eV (13%)"}, "reaction_energy_with_the_by_product_in_the_gas_eV": {"r²SCAN+rVV10": 2.16, "rev-vdW-DF2": 1.95, "optB88-vdW": 2.21, "HSE06-D3(BJ)": 2.31, "ωB97M-V": 2.17, "spread": "0.36 eV (17%)"}, "vibrations": "calculated and estimated", "log10_rate_per_molecule_per_second": {"r²SCAN+rVV10": [-5.6, -1.4, 1.1], "rev-vdW-DF2": [-3.7, -0.4, 1.9], "optB88-vdW": [-6.0, -1.5, 1.2], "HSE06-D3(BJ)": [-7.2, -2.5, 0.2], "ωB97M-V": [-5.7, -1.7, 0.8], "spread": [3.5, 2.1, 1.7]}, "notes_on_the_results": {"doubts": ["Its top has no imaginary vibration among the atoms that were moved, so it's very flat, or needs more of the face to move.", "A path with a saddle 0.28 eV lower was passed over, for its poorer product or its other stages.", "The step C₃H₉OSi* + H* → C₃H₁₀OSi uses up a cell's 2 remaining acidic H, so by itself it can take at most 2 of its 4 molecules, and only thins the layer.", "The layer is crowded, in that its weakest molecule gains 0.4 eV less than a lone one in r²SCAN+rVV10. Any one molecule's loss can relieve that, so a fast loss may only thin the layer."]}}, "loss_by_H₂O": {"equation": "C₃H₉Si* + H₂O → C₃H₁₀OSi + H*", "doubts": ["Some of these results are doubtful; see the notes after them."], "top_eV": {"rev-vdW-DF2": 1.15, "ωB97M-V": 1.22}, "reaction_energy_with_the_by_product_in_the_gas_eV": {"rev-vdW-DF2": 0.29, "optB88-vdW": 0.51, "HSE06-D3(BJ)": 0.46, "ωB97M-V": 0.45}, "vibrations": "calculated", "log10_rate_per_molecule_per_second": {"rev-vdW-DF2": [-12.5, -9.8], "HSE06-D3(BJ)": [-14.0, -11.0, -9.0], "ωB97M-V": [-13.4, -10.5, -8.6]}, "notes_on_the_results": {"doubts": ["The layer is crowded, in that its weakest molecule gains 0.4 eV less than a lone one in r²SCAN+rVV10. Any one molecule's loss can relieve that, so a fast loss may only thin the layer."]}}}}, "precursor_on_a_full_layer": {"SiO₂": {"note": "These take the layer as given, though r²SCAN+rVV10 doesn't show it to stay at 350 °C.", "cell": "1.45 nm², with 149 atoms in the slab and its layer, 1×1 k-points and a cutoff of 540 eV", "whole_molecule": {"held_by": "no bond or hydrogen bond, going by distances", "shortest_distances_Å": {"its Hf to an inhibitor's C": 2.93}, "height_of_its_Hf_above_the_undisturbed_layer's_highest_heavy_atom_Å": 0.3, "bader_charge_of_the_bound_molecule_e": -0.02, "binding_energy_eV": {"r²SCAN+rVV10": -0.53, "rev-vdW-DF2": -0.39, "optB88-vdW": -0.66, "HSE06-D3(BJ)": -0.67, "ωB97M-V": -0.62, "spread": "0.28 eV (53%)"}, "vibrations": "estimated", "desorption": {"log10_prefactor_per_second_at_250_C": 16.5, "log10_rate_constant_per_second": {"r²SCAN+rVV10": [11.5, 12.5], "rev-vdW-DF2": ["at once", "at once", "at once"], "optB88-vdW": [10.0, 11.3, 12.1], "HSE06-D3(BJ)": [9.8, 11.1, 12.0], "ωB97M-V": [10.4, 11.6, 12.4]}}}, "fastest_reaction_by_r²SCAN+rVV10_at_250_C": {"equation": "O–H* + HfCl₄ → O–HfCl₃* + HCl", "doubts": ["Some of these results are doubtful; see the notes after them."], "sort": "exchange of its Cl with the face's O–H", "lengths_at_its_top_Å": {"O–H, parting": 1.55, "H–Cl, forming": 1.36, "Hf–O, forming": 2.05}, "vibrations": "calculated and from the clean face and estimated", "log10_prefactor_per_second_at_250_C": 11.6, "notes_on_the_results": {"doubts": ["Its product is a lower form that another search met, perhaps at another place, and no path to that form was searched."]}}, "other_reactions": [{"equation": "O–[C₃H₉Si]* + HfCl₄ → O–HfCl₃* + [C₃H₉Si]Cl, where the inhibitor's group is in square brackets", "doubts": ["Some of these results are doubtful; see the notes after them."], "notes_on_the_results": {"doubts": ["Its saddle wasn't followed down to the reactants and the products.", "Its product is a lower form that another search met, perhaps at another place, and no path to that form was searched."]}}]}}, "precursor_on_a_layer_with_one_molecule_missing": {"SiO₂": {"note": "These take the layer as given, though r²SCAN+rVV10 doesn't show it to stay at 350 °C.", "cell": "1.45 nm², with 137 atoms in the slab and its layer, 1×1 k-points and a cutoff of 540 eV", "whole_molecule": {"held_by": "bonding of its Hf to the face's O", "shortest_distances_Å": {"its Hf to the face's O": 2.35}, "height_of_its_Hf_above_the_undisturbed_layer's_highest_heavy_atom_Å": -0.4, "bader_charge_of_the_bound_molecule_e": -0.06, "binding_energy_eV": {"r²SCAN+rVV10": -0.91, "rev-vdW-DF2": -0.67, "optB88-vdW": -0.95, "HSE06-D3(BJ)": -0.96, "ωB97M-V": -1.04, "spread": "0.37 eV (41%)"}, "vibrations": "estimated", "desorption": {"log10_prefactor_per_second_at_250_C": 17.4, "log10_rate_constant_per_second": {"r²SCAN+rVV10": [6.4, 8.5, 9.9], "rev-vdW-DF2": [9.2, 10.8, 11.9], "optB88-vdW": [5.9, 8.1, 9.6], "HSE06-D3(BJ)": [5.8, 8.0], "ωB97M-V": [4.8, 7.2, 8.8]}}}, "fastest_reaction_by_r²SCAN+rVV10_at_250_C": {"equation": "O–H* + HfCl₄ → O–HfCl₃* + HCl", "sort": "exchange of its Cl with the face's O–H", "lengths_at_its_top_Å": {"O–H, parting": 1.37, "H–Cl, forming": 1.45, "Hf–O, forming": 2.12}, "barrier_eV": {"r²SCAN+rVV10": 0.69, "rev-vdW-DF2": 0.6, "optB88-vdW": 0.62, "HSE06-D3(BJ)": 0.71, "ωB97M-V": 0.82, "spread": "0.22 eV (32%)"}, "top_eV": {"r²SCAN+rVV10": -0.22, "rev-vdW-DF2": -0.07, "optB88-vdW": -0.33, "HSE06-D3(BJ)": -0.25, "ωB97M-V": -0.23, "spread": "0.26 eV (118%)"}, "desorption_barrier_of_the_by_product_eV": {"r²SCAN+rVV10": 0.49, "rev-vdW-DF2": 0.39, "optB88-vdW": 0.46, "HSE06-D3(BJ)": 0.42, "ωB97M-V": 0.45, "spread": "0.10 eV (20%)"}, "vibrations": "calculated and from the clean face and estimated"}, "log10_rate_of_the_fastest_reaction_per_site_per_second": {"r²SCAN+rVV10": [2.7, 2.1, 1.7], "rev-vdW-DF2": [1.0, 0.7, 0.6], "optB88-vdW": [3.8, 3.1, 2.6], "HSE06-D3(BJ)": [3.1, 2.5, 2.0], "ωB97M-V": [2.8, 2.2, 1.8], "spread": [2.8, 2.4, 2.0]}, "other_reactions": [{"equation": "O–[C₃H₉Si]* + HfCl₄ → O–HfCl₃* + [C₃H₉Si]Cl, where the inhibitor's group is in square brackets", "r²SCAN+rVV10": {"top_eV": 0.65}}]}}, "comparison": {"about": "These are calculated steps on ideal slabs, and no forecast of whether or where a film grows, even where the methods agree. A rule that we built on such steps called 22 of 50 published cases of selective deposition rightly (44%), where always saying “no selectivity” gets 25. What follows comes from the same states as the rates above. The precursor's uptake is how often an empty site gains it for at least a second. Where the bound molecule stays that long, every collision is assumed to count, less any that a calculated saddle before that state turns back. Otherwise it's the collisions times the chance of its likeliest reaction that leaves its central atom there. It has a range where a product can fall back or carry that atom off, or where the whole molecule, if it ignored its neighbours, would fill most sites but leaves within a second, as the further step that uses that state up takes a second or no time. Where r²SCAN+rVV10 has a by-product leave within that second, its calculated exit is the further step, and gives no range. By our own criterion the inhibitor stays where a lone molecule takes the layer's form within 100 s at 100 Pa, and then can't return to the gas within a second. A form that loses an H to a metal, or an acidic one to a bare metallic nitride's N or a metal's adsorbed O (whose hop to the metal is assumed), stays instead unless it's over 0.2 eV uphill in free energy, with that H adsorbed or gone as H₂ at 0.1 Pa, and always where we lack the H's energy. The layer is then taken to be complete, unless heat removes one of its molecules, or takes one over the top of a scission on a metal (other than a β hydrogen's), within a second, which may only thin it, and the precursor then has no rate. Nor has it where a form that wouldn't last crosses such a top, or loses one of two fragments other than H, sooner than it returns to the gas. Otherwise, where no form stays the surface is taken to be clean, though a few molecules may still break there, and where only another form does, whose layer wasn't calculated, the precursor has no rate. A layer is full by our own cut-off on what a further molecule gains, and a missing molecule's site is as it was before the inhibitor came. Further bonds, cross-links and reactions of a molecule's leftover ligands are left out, and only a few sorts of loss were searched. A form that has given off a by-product is assumed not to return, though on a hydroxylated oxide it might, by taking a neighbouring OH's proton.", "the_inhibitor's_fate": {"Cl-terminated Si": {"r²SCAN+rVV10": ["reacts too slowly to stay", "reacts too slowly to stay", "reacts too slowly to stay"], "rev-vdW-DF2": ["reacts too slowly to stay", "reacts too slowly to stay", "reacts too slowly to stay"], "optB88-vdW": ["reacts too slowly to stay", "reacts too slowly to stay", "reacts too slowly to stay"], "HSE06-D3(BJ)": ["reacts too slowly to stay", "reacts too slowly to stay", "reacts too slowly to stay"]}, "SiO₂": {"r²SCAN+rVV10": ["stays", "stays", "is thinned by heat"], "rev-vdW-DF2": ["stays", "stays", "is thinned by heat"], "optB88-vdW": ["stays", "stays", "is thinned by heat"], "HSE06-D3(BJ)": ["stays", "stays", "is thinned by heat"], "ωB97M-V": ["stays", "stays", "is thinned by heat"]}}, "log10_of_the_precursor's_uptake_on_Cl-terminated Si_over_that_on_SiO₂": {"without the inhibitor": {"r²SCAN+rVV10": ["-39.9 to -29.9", "-35.3 to -25.1", "-32.2 to -21.8"], "rev-vdW-DF2": ["-39.0 to -29.3", "-34.3 to -24.3", "-30.7 to -20.5"], "optB88-vdW": ["-37.4 to -27.4", "-33.4 to -23.1", "-30.5 to -20.1"], "HSE06-D3(BJ)": ["-37.4 to -27.7", "-33.3 to -23.3", "-30.5 to -20.3"], "ωB97M-V": ["-36.5 to -27.3", "-32.6 to -23.0", "-29.9 to -20.0"], "spread": [3.4, 2.7, 2.3]}}, "at_250_C": {"the inhibitor": "By r²SCAN+rVV10, on Cl-terminated Si the inhibitor reacts too slowly to stay, and on SiO₂ it stays. On SiO₂ the inhibitor's own barrier is rough, as its top is no saddle. On SiO₂ heat removes a better-held molecule of the layer in very roughly 10^1 s (C₃H₉OSi* + H* → C₃H₁₀OSi, +2.2 eV), but that uses up the acidic H, and so only thins it. What that leaves can differ from the calculated gap. On SiO₂ one more molecule would still lower the free energy, by about 0.5 eV. On SiO₂ our full layer is denser than most measured trimethylsilyl layers on silica, so a real one may block far less.", "without the inhibitor": "By r²SCAN+rVV10, on Cl-terminated Si the precursor is taken up by reacting (HfCl₄ → HfCl₃* + Cl*, opening one of the face's Si–Si bonds), at under 10^-10 s⁻¹. On Cl-terminated Si part of that reaction's way has no calculated top, so the rate may be too high. On Cl-terminated Si that reaction may have an easier way than the one that is given, so the rate may be too low. On SiO₂ the precursor is taken up by reacting (O–H* + HfCl₄ → O–HfCl₃* + HCl), at about 10^4 s⁻¹. Its calculated uptake is at least tenfold faster on SiO₂ by all 5 methods."}}, "run_times": {"about": "Measured hours of all the calculations that this pair draws on, most of which other records share. A card is a GPU.", "programs": ["dft", "dft", "PET-MAD-S 1.6.0", "simple-dftd3 1.7"], "r²SCAN+rVV10": {"core_hours": 390.33}, "rev-vdW-DF2": {"core_hours": 17.73}, "optB88-vdW": {"core_hours": 21.74}, "HSE06-D3(BJ)": {"core_hours": 42.97, "card_hours": 0.2}, "ωB97M-V": {"core_hours": 135.58, "card_hours": 0.41}, "searches, and other runs": {"core_hours": 262.13, "card_hours": 0.23}}}